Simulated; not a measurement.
{"series": "Ions by the loss of Ph from SiPh(OMe)ₙ, in the gas", "what_changes": "the number of OMe ligands, n", "about": "These values are gathered from the members' own records, and the series may have further members that aren't given here. A pair of members is compared in the methods that have both. The methods disagree on it if two put it in opposite orders, each by more than any stated margin, and it's otherwise too close to tell if one is within that margin. Signs are counted likewise. A percentage is null where the mean size is within the margin. Agreement between methods doesn't show that they're right.", "quantities": [{"quantity": "the threshold at 0 K of dissociative attachment, with the electron on what is lost, in eV", "methods_and_checks": ["A threshold is the least energy that an electron has to bring for the parts at rest, with no barrier or resonance calculated, and a negative one means that the step gives out energy. Single points in PySCF, in a triple-zeta basis with diffuse functions (quadruple zeta for CCSD(T)), on ωB97X-D3(BJ) structures, with a shared spin–orbit shift and, unless the value is vertical, zero-point energy. A member may never have been made. Each ion has the lowest form that any start reached. Other isomers weren't searched for, and may lie lower. Thresholds of attachment aren't checked against measurements."], "members": [{"member": "e⁻ + SiPh → Si + Ph⁻", "ωB97M-V": 2.46, "PBE0-D3(BJ)": 2.61, "r²SCAN-D4": 2.53, "B2GP-PLYP-D3(BJ)": 2.54, "CCSD(T)": 2.42}, {"member": "e⁻ + SiPh(OMe) → Si(OMe) + Ph⁻", "ωB97M-V": 2.63, "PBE0-D3(BJ)": 2.66, "r²SCAN-D4": 2.58, "B2GP-PLYP-D3(BJ)": 2.66, "CCSD(T)": 2.61}, {"member": "e⁻ + SiPh(OMe)2 → Si(OMe)2 + Ph⁻", "ωB97M-V": 0.87, "PBE0-D3(BJ)": 1.32, "r²SCAN-D4": 1.35, "B2GP-PLYP-D3(BJ)": 1.14}, {"member": "e⁻ + SiPh(OMe)3 → Si(OMe)3 + Ph⁻", "ωB97M-V": 3.56, "PBE0-D3(BJ)": 3.49, "r²SCAN-D4": 3.36, "B2GP-PLYP-D3(BJ)": 3.55}], "agreement": {"margin": 0.05, "all methods": {"on_each_member's_sign": {"agree": 4, "disagree": 0}, "on_each_pair's_order": {"agree": 5, "disagree": 0, "too_close_to_tell": 1}}, "PBE0-D3(BJ) against ωB97M-V": {"on_each_member's_sign": {"agree": 4, "disagree": 0}, "on_each_pair's_order": {"agree": 5, "disagree": 0, "too_close_to_tell": 1}, "mean_difference": 0.14, "mean_absolute_difference_as_percent_of_the_mean_size": 7.4, "mean_absolute_difference_in_changes_between_members_as_percent_of_their_mean_size": 20.4}, "r²SCAN-D4 against ωB97M-V": {"on_each_member's_sign": {"agree": 4, "disagree": 0}, "on_each_pair's_order": {"agree": 5, "disagree": 0, "too_close_to_tell": 1}, "mean_difference": 0.075, "mean_absolute_difference_as_percent_of_the_mean_size": 8.4, "mean_absolute_difference_in_changes_between_members_as_percent_of_their_mean_size": 26.2}, "B2GP-PLYP-D3(BJ) against ωB97M-V": {"on_each_member's_sign": {"agree": 4, "disagree": 0}, "on_each_pair's_order": {"agree": 6, "disagree": 0}, "mean_difference": 0.0925, "mean_absolute_difference_as_percent_of_the_mean_size": 4.1, "mean_absolute_difference_in_changes_between_members_as_percent_of_their_mean_size": 10.8}, "CCSD(T) against ωB97M-V": {"on_each_member's_sign": {"agree": 2, "disagree": 0}, "on_each_pair's_order": {"agree": 1, "disagree": 0}, "mean_difference": -0.03, "mean_absolute_difference_as_percent_of_the_mean_size": 1.2, "mean_absolute_difference_in_changes_between_members_as_percent_of_their_mean_size": 11.8}}}, {"quantity": "the threshold at 0 K of dissociative ionisation, in eV", "methods_and_checks": ["A threshold is the least energy that an electron has to bring for the parts at rest, with no barrier or resonance calculated, and a negative one means that the step gives out energy. Single points in PySCF, in a triple-zeta basis with diffuse functions (quadruple zeta for CCSD(T)), on ωB97X-D3(BJ) structures, with a shared spin–orbit shift and, unless the value is vertical, zero-point energy. A member may never have been made. Each ion has the lowest form that any start reached. Other isomers weren't searched for, and may lie lower. The check that follows covers only the members that are marked as within it. On 16 measured thresholds of dissociative ionisation (of halomethanes, three hydrides and three carbonyls), ωB97M-V is off by a mean of 0.25 eV (2.1%), which passes the limit of 3% that was set beforehand, as do its trends."], "members": [{"member": "e⁻ + SiPh → Si⁺ + Ph + 2 e⁻", "ωB97M-V": 11.48, "PBE0-D3(BJ)": 11.72, "r²SCAN-D4": 11.67, "B2GP-PLYP-D3(BJ)": 11.6, "CCSD(T)": 11.65}, {"member": "e⁻ + SiPh(OMe) → Si(OMe)⁺ + Ph + 2 e⁻", "ωB97M-V": 9.78, "PBE0-D3(BJ)": 9.93, "r²SCAN-D4": 9.8, "B2GP-PLYP-D3(BJ)": 9.87, "CCSD(T)": 9.93}, {"member": "e⁻ + SiPh(OMe)2 → Si(OMe)2⁺ + Ph + 2 e⁻", "ωB97M-V": 10.59, "PBE0-D3(BJ)": 10.66, "r²SCAN-D4": 10.48, "B2GP-PLYP-D3(BJ)": 10.63}, {"member": "e⁻ + SiPh(OMe)3 → Si(OMe)3⁺ + Ph + 2 e⁻", "ωB97M-V": 10.63, "PBE0-D3(BJ)": 10.58, "r²SCAN-D4": 10.43, "B2GP-PLYP-D3(BJ)": 10.59}], "agreement": {"margin": 0.05, "all methods": {"on_each_member's_sign": {"agree": 4, "disagree": 0}, "on_each_pair's_order": {"agree": 5, "disagree": 0, "too_close_to_tell": 1}}, "PBE0-D3(BJ) against ωB97M-V": {"on_each_member's_sign": {"agree": 4, "disagree": 0}, "on_each_pair's_order": {"agree": 5, "disagree": 0, "too_close_to_tell": 1}, "mean_difference": 0.103, "mean_absolute_difference_as_percent_of_the_mean_size": 1.2, "mean_absolute_difference_in_changes_between_members_as_percent_of_their_mean_size": 18.5}, "r²SCAN-D4 against ωB97M-V": {"on_each_member's_sign": {"agree": 4, "disagree": 0}, "on_each_pair's_order": {"agree": 5, "disagree": 0, "too_close_to_tell": 1}, "mean_difference": -0.025, "mean_absolute_difference_as_percent_of_the_mean_size": 1.2, "mean_absolute_difference_in_changes_between_members_as_percent_of_their_mean_size": 25.3}, "B2GP-PLYP-D3(BJ) against ωB97M-V": {"on_each_member's_sign": {"agree": 4, "disagree": 0}, "on_each_pair's_order": {"agree": 5, "disagree": 0, "too_close_to_tell": 1}, "mean_difference": 0.0525, "mean_absolute_difference_as_percent_of_the_mean_size": 0.7, "mean_absolute_difference_in_changes_between_members_as_percent_of_their_mean_size": 10.3}, "CCSD(T) against ωB97M-V": {"on_each_member's_sign": {"agree": 2, "disagree": 0}, "on_each_pair's_order": {"agree": 1, "disagree": 0}, "mean_difference": 0.16, "mean_absolute_difference_as_percent_of_the_mean_size": 1.5, "mean_absolute_difference_in_changes_between_members_as_percent_of_their_mean_size": 1.2}}}, {"quantity": "the threshold at 0 K of dissociative attachment, with the electron on what remains, in eV", "methods_and_checks": ["A threshold is the least energy that an electron has to bring for the parts at rest, with no barrier or resonance calculated, and a negative one means that the step gives out energy. Single points in PySCF, in a triple-zeta basis with diffuse functions (quadruple zeta for CCSD(T)), on ωB97X-D3(BJ) structures, with a shared spin–orbit shift and, unless the value is vertical, zero-point energy. A member may never have been made. Each ion has the lowest form that any start reached. Other isomers weren't searched for, and may lie lower. Thresholds of attachment aren't checked against measurements."], "members": [{"member": "e⁻ + SiPh → Si⁻ + Ph", "ωB97M-V": 2.3, "PBE0-D3(BJ)": 2.09, "r²SCAN-D4": 1.86, "B2GP-PLYP-D3(BJ)": 2.35, "CCSD(T)": 2.13}, {"member": "e⁻ + SiPh(OMe) → Si(OMe)⁻ + Ph", "ωB97M-V": 3.39, "PBE0-D3(BJ)": 3.01, "r²SCAN-D4": 2.79, "B2GP-PLYP-D3(BJ)": 3.33, "CCSD(T)": 3.26}, {"member": "e⁻ + SiPh(OMe)3 → Si(OMe)3⁻ + Ph", "ωB97M-V": 3.15, "PBE0-D3(BJ)": 3.11, "r²SCAN-D4": 2.99, "B2GP-PLYP-D3(BJ)": 3.32}], "agreement": {"margin": 0.05, "all methods": {"on_each_member's_sign": {"agree": 3, "disagree": 0}, "on_each_pair's_order": {"agree": 2, "disagree": 1}}, "PBE0-D3(BJ) against ωB97M-V": {"on_each_member's_sign": {"agree": 3, "disagree": 0}, "on_each_pair's_order": {"agree": 2, "disagree": 1}, "mean_difference": -0.21, "mean_absolute_difference_as_percent_of_the_mean_size": 7.1, "mean_absolute_difference_in_changes_between_members_as_percent_of_their_mean_size": 31.2}, "r²SCAN-D4 against ωB97M-V": {"on_each_member's_sign": {"agree": 3, "disagree": 0}, "on_each_pair's_order": {"agree": 2, "disagree": 1}, "mean_difference": -0.4, "mean_absolute_difference_as_percent_of_the_mean_size": 13.6, "mean_absolute_difference_in_changes_between_members_as_percent_of_their_mean_size": 40.4}, "B2GP-PLYP-D3(BJ) against ωB97M-V": {"on_each_member's_sign": {"agree": 3, "disagree": 0}, "on_each_pair's_order": {"agree": 2, "disagree": 0, "too_close_to_tell": 1}, "mean_difference": 0.0533, "mean_absolute_difference_as_percent_of_the_mean_size": 3.2, "mean_absolute_difference_in_changes_between_members_as_percent_of_their_mean_size": 21.1}, "CCSD(T) against ωB97M-V": {"on_each_member's_sign": {"agree": 2, "disagree": 0}, "on_each_pair's_order": {"agree": 1, "disagree": 0}, "mean_difference": -0.15, "mean_absolute_difference_as_percent_of_the_mean_size": 5.3, "mean_absolute_difference_in_changes_between_members_as_percent_of_their_mean_size": 3.7}}}]}